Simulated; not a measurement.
{"material": "amorphous Ge₃₇Ga₁₃Se₄₁.₅S₈.₅", "family": "chalcogenide glasses", "design": {"Ge": 37, "As": 0, "Sb": 0, "Si": 0, "Ga": 13, "chalcogens": {"Se": 83, "S": 17}}, "nominal_atomic_percent": {"Ge": 37, "Ga": 13, "Se": 41.5, "S": 8.5}, "method": "A learned potential (a NEP fitted to r²SCAN-D3) cooled 16 melts of about 400 atoms from 1400 K at 0.5 K/ps in LAMMPS. The melts were cooled under 0.1 GPa, which was then released. The densities and neighbours are the potential's, at 300 K, over the 16 that stayed amorphous. The mean coordination counts an atom's neighbours, which lie within 1.18 times the sum of the covalent radii. The neighbours are counted in the same way. The rest are means over small cells, which the potential quenched faster. r²SCAN-D3 in the DFT code relaxed the atoms without spin, in a cell whose volume the potential had set, and HSE06 was run on the result. A gap lies between a cell's highest filled and lowest empty levels at Γ. The gap without tail states leaves about four orbitals per hundred atoms out of each band. The formation energy is from the elements' crystals, with no correction. The quench is many orders of magnitude faster than any real melt's, and the glass has no hydrogen or pores, so a deposited film may be denser or lighter. This composition may crystallise or unmix when it is really melted. In tests r²SCAN-D3 lowered the potential's resting cells by 20 to 75 meV/atom, so the potential's structures are approximate.", "check_against_measurements": {"summary": "This method's density was compared with 44 bulk chalcogenide glasses. It was 5% low on average and 12% low at worst, and a change between any two was off by 4.4% (root mean square). Between like glasses of one series it did no better than keeping the volume of an atom constant. The error follows the composition, for a reason that is unchecked. Ge–As–Se glasses with at most 25% Ge and at least 60% Se were 6 to 10% too light and GeS₂ 12%, while selenides with 33 to 40% Ge were within 2%, glasses with Ga within about 3%, and tellurides 0 to 5% too light. The number density is the same quantity over the known mean mass, so it has the same errors. No deposited film was compared, and nor was any gap, formation energy or coordination number.", "properties": {"density": {"bar": "met", "least_change_taken_as_resolved": "13%"}, "number density": {"bar": "met", "least_change_taken_as_resolved": "13%"}}}, "density_g_per_cm3": {"mean": 4.561, "standard_error": 0.007}, "atoms_per_nm3": {"mean": 38.449, "standard_error": 0.06}, "mean_coordination": {"mean": 3.165, "standard_error": 0.006}, "formation_energy_ev_per_atom": {"mean": -0.252, "standard_error": 0.003}, "r2scan_gap_ev": {"mean": 0.782, "standard_error": 0.043}, "r2scan_gap_without_tail_states_ev": {"mean": 1.551, "standard_error": 0.027}, "hse06_gap_ev": {"mean": 1.102, "standard_error": 0.05}, "hse06_gap_without_tail_states_ev": {"mean": 1.928, "standard_error": 0.032}, "each_glass_density_g_per_cm3": [4.591, 4.537, 4.597, 4.548, 4.546, 4.531, 4.566, 4.589, 4.568, 4.573, 4.555, 4.506, 4.608, 4.577, 4.52, 4.564], "neighbours": {"Ga": {"Ga": {"number": 0.002, "distance_angstrom": 2.456}, "Ge": {"number": 0.22, "distance_angstrom": 2.496}, "S": {"number": 0.775, "distance_angstrom": 2.326}, "Se": {"number": 3.002, "distance_angstrom": 2.447}}, "Ge": {"Ga": {"number": 0.077, "distance_angstrom": 2.496}, "Ge": {"number": 1.354, "distance_angstrom": 2.551}, "S": {"number": 0.33, "distance_angstrom": 2.373}, "Se": {"number": 1.865, "distance_angstrom": 2.509}}, "S": {"Ga": {"number": 1.186, "distance_angstrom": 2.326}, "Ge": {"number": 1.436, "distance_angstrom": 2.373}}, "Se": {"Ga": {"number": 0.941, "distance_angstrom": 2.447}, "Ge": {"number": 1.663, "distance_angstrom": 2.509}}}, "small_cells": {"asked": 6, "relaxed": 6, "with_hse06": 6, "whose_relaxation_ended_early": 0, "with_crystalline_order": 0}, "run_times": ["a learned potential's quench at 0.5 K/ps in LAMMPS, 4 melts to a run, 4 runs (400 atoms): 7,527 to 7,670 s each on 4 vCPUs (AMD EPYC).", "a learned potential's quench of 6 small cells in LAMMPS (79 atoms): 335 s on 4 vCPUs (AMD EPYC).", "r²SCAN-D3 relaxation, 6 runs (77 to 80 atoms): 99 to 265 s each on 16 vCPUs (AMD EPYC, Intel Xeon).", "r²SCAN-D3 single point, 6 runs (77 to 80 atoms): 8 to 15 s each on 16 vCPUs (AMD EPYC).", "HSE06 single point, 6 runs (77 to 80 atoms): 23 to 38 s each on 16 vCPUs (AMD EPYC)."]}